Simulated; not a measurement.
{"material": "amorphous SiO₂/largely crystalline HfO₂ with an oxide layer of Ra, at 3.6×10¹⁴ cations/cm²", "family": "thinner and thicker dipole layers between amorphous silica and largely crystalline hafnia", "design": {"dopant": "Ra", "codopant": null, "share": 50, "cations": 4}, "added_cations_1e14_per_cm2": {"Ra": 3.63}, "method": "Learned potentials made this structure. NEP89 quenched the two films, and PET-MAD relaxed them, and then, with every mass set to 25 u, melted the middle of the stack at 5000 K, held it at 3200 K for 4.5 ps, cooled it to 1400 K in 9 ps and then to 100 K, and relaxed it. r²SCAN at 500 eV (PAW, Γ point, dipole correction) then relaxed it for up to 12 steps, towards 0.12 eV/Å. Atoms tagged 0 stayed where the potentials put them, and those tagged 2 moved as one body. The undoped stacks' and crystalline oxides' values were calculated beforehand in the DFT code, with the same PAW files. A threshold shift is the vacuum step of a blank, which is the same stack with a layer of HfO₂, less this stack's. The blank's layer has as many cations as this one. What HSE06 adds to the blank is taken from a blank with eight. No cell was tested for whether bonds still join the silica to the hafnia.", "check_against_measurements": "At this dose the method failed its check. With La, Al and Y, mean shifts from the blank were 0.165 V off, where predicting no shift gives 0.166, though the three came out in the measured order. From the stack with no layer, which wasn't the check's zero, they were 0.05 V off. The measured values were interpolated or scaled from other doses, and the other elements and quantities are unchecked at this one. No measured shift was compared for Ra.", "limits": "There is no silicon channel, gate metal or fixed charge, and the layer was put at the interface by hand. The potentials have no explicit long-range electrostatics. PET-MAD's energies favour large dipoles more than r²SCAN's do, so it probably exaggerates differences between layers. The slab's free faces can set its gap. The melt's height is fixed by an assumed volume for each oxide, which the added thickness mostly repeats.", "note": "This is one small glass. Its step scatters from glass to glass by 0.6 to 1.2 V, depending on the layer, so only the mean of many is a prediction. A state's shares are as the DFT code divides it among the atoms, and another division would give other shares.", "zero_of_the_shifts": "The blank only adds HfO₂ to HfO₂, which should shift nothing, yet its vacuum step lies 0.21 ± 0.05 V from that of the stack with no layer, for an unknown cause. So the zero of these shifts is unsure by about that much, and those from the blank were mostly more negative than the measured ones.", "threshold_shift_of_all_cells_V": {"mean": -0.875, "standard_error": 0.082, "cells": 128, "mean_from_the_stack_with_no_layer": -0.662}, "r2SCAN": {"vacuum_step_hafnia_less_silica_eV": 0.091, "slab_gap_eV": 3.751, "highest_filled_state_shares": {"O": 0.95, "Si": 0.0, "Hf": 0.05, "Ra": 0.0}, "lowest_empty_state_shares": {"O": 0.66, "Si": 0.28, "Hf": 0.03, "Ra": 0.03}, "threshold_shift_V": -2.407, "largest_force_left_eV_per_angstrom": 0.091, "dopants": {"Ra": {"effective_coordination_number": 5.84, "oxygen_bond_angstrom": 2.814, "share_of_its_oxygens_on_Si": 0.17, "share_of_its_oxygens_on_Hf": 0.96}}, "Si_O_Si_bridges": 45, "oxygens_on_one_Si": 6, "O_O_bonds": 0}, "structure_from_the_learned_potentials": {"cell_angstrom": [10.5, 10.5, 28.0], "elements": "O O Si O Si O O O O O Si Si O O O O O O O Si O O Si O O O O O Si O O O O Si O Si O Si O O Si O O O Si O O O Si O Si Si Si Si Si O O O O O O O O O Si Si Si Si O Si O Si Hf O O O Hf Hf O O O O O O Hf Hf O O O O O O O O O O O O O O O Hf Hf O O Hf Hf O O Hf Hf O O O Hf O O Hf Hf Hf O Hf O O O O O Hf O O Hf Hf O Hf O O O O Hf Hf O O Hf Hf O Ra O Ra O Ra Ra O", "tags": "00010011011110000011101100110101000001010110010010111111110011111000000011221221212122212111122122222211211112222122112211212112221121111212111211111111", "positions_angstrom": [[3.497, 2.172, 6.177], [4.709, 10.22, 8.504], [0.591, 2.062, 8.539], [7.31, 2.476, 9.284], [2.102, 1.363, 6.187], [1.678, 7.81, 5.079], [0.987, 2.139, 10.093], [2.204, 6.241, 12.279], [9.574, 1.588, 8.195], [8.89, 0.893, 10.481], [7.94, 5.562, 8.998], [10.319, 5.188, 10.702], [2.871, 3.659, 11.238], [1.025, 2.388, 5.522], [9.637, 4.157, 6.27], [4.038, 8.484, 5.731], [7.383, 0.137, 8.146], [5.687, 0.768, 6.337], [4.484, 8.769, 10.528], [2.583, 5.268, 11.002], [9.002, 4.652, 9.882], [10.448, 8.305, 8.812], [5.808, 2.246, 9.83], [7.791, 6.969, 9.792], [1.365, 6.654, 7.46], [8.922, 6.267, 7.89], [10.466, 8.191, 13.912], [2.28, 7.898, 9.775], [2.509, 8.99, 5.837], [8.618, 8.964, 10.782], [2.26, 10.498, 5.312], [5.511, 3.167, 11.116], [4.19, 7.248, 8.108], [8.236, 1.189, 9.014], [9.948, 6.637, 5.544], [6.011, 10.142, 7.478], [7.526, 5.428, 5.85], [3.87, 7.489, 9.693], [5.747, 3.474, 6.252], [8.377, 0.954, 15.149], [4.978, 2.168, 6.791], [1.015, 3.801, 14.416], [0.008, 4.348, 12.06], [4.911, 2.234, 8.434], [9.001, 5.64, 6.399], [9.346, 2.623, 13.375], [5.216, 6.1, 6.212], [1.629, 1.094, 7.735], [2.25, 2.122, 11.116], [0.963, 3.523, 7.899], [4.446, 10.37, 10.101], [9.263, 7.783, 9.922], [8.262, 1.449, 13.64], [5.507, 2.764, 12.753], [9.429, 10.202, 11.407], [1.28, 5.224, 10.003], [10.07, 6.801, 11.008], [4.155, 1.898, 13.122], [6.573, 4.87, 8.305], [2.074, 9.091, 7.39], [5.706, 4.125, 13.577], [5.745, 0.734, 10.519], [1.424, 1.98, 12.567], [3.179, 0.829, 10.635], [0.347, 3.151, 13.116], [6.244, 4.941, 6.698], [4.938, 7.596, 6.74], [1.471, 7.997, 8.385], [6.199, 8.6, 7.012], [1.042, 6.544, 5.861], [1.518, 5.007, 5.577], [0.704, 3.779, 6.296], [9.643, 9.762, 14.996], [4.788, 5.482, 19.192], [6.488, 6.463, 21.106], [9.988, 3.94, 20.916], [10.181, 5.625, 18.6], [8.237, 5.347, 21.398], [8.233, 9.226, 22.852], [8.21, 0.05, 19.235], [6.487, 3.938, 20.914], [10.32, 4.882, 16.826], [2.987, 6.462, 21.107], [8.253, 5.272, 19.234], [4.737, 5.348, 21.398], [1.236, 0.1, 21.384], [8.24, 6.788, 22.918], [5.62, 8.041, 17.562], [9.986, 1.219, 21.098], [4.926, 2.744, 18.03], [2.884, 10.038, 17.232], [10.452, 2.198, 17.022], [1.447, 5.14, 19.295], [4.734, 9.227, 22.856], [4.737, 6.787, 22.921], [9.959, 9.855, 16.982], [6.484, 9.191, 20.902], [4.735, 3.974, 22.867], [9.987, 6.465, 21.096], [4.735, 1.532, 22.912], [9.987, 9.194, 20.9], [6.488, 7.937, 22.488], [4.305, 0.958, 17.294], [4.748, 10.48, 19.212], [2.987, 9.188, 20.902], [6.49, 9.536, 18.789], [1.287, 3.494, 16.39], [2.82, 4.693, 16.997], [6.836, 1.805, 13.033], [1.236, 5.348, 21.397], [9.987, 7.935, 22.483], [1.238, 3.974, 22.869], [1.236, 1.531, 22.915], [7.902, 8.665, 15.325], [2.987, 7.937, 22.489], [2.986, 1.214, 21.096], [5.542, 7.333, 14.704], [5.967, 8.925, 15.679], [9.987, 2.681, 22.496], [6.486, 2.68, 22.494], [6.904, 5.354, 16.837], [2.984, 0.596, 14.24], [8.235, 3.973, 22.87], [0.99, 0.199, 15.07], [2.985, 3.938, 20.913], [4.596, 10.431, 15.234], [0.206, 7.465, 18.305], [4.735, 0.098, 21.382], [1.232, 6.786, 22.918], [6.486, 1.215, 21.1], [1.18, 0.601, 17.251], [9.702, 9.102, 18.818], [8.236, 1.532, 22.916], [6.591, 6.259, 18.459], [0.886, 10.284, 19.13], [6.263, 0.175, 17.138], [2.794, 1.899, 15.835], [1.235, 9.226, 22.854], [1.3, 8.217, 12.503], [8.236, 0.101, 21.383], [8.931, 0.068, 12.937], [7.889, 7.946, 18.753], [3.39, 3.835, 18.727], [2.986, 2.68, 22.492], [0.462, 9.734, 11.467], [7.866, 2.549, 17.923], [2.676, 9.297, 13.281], [7.962, 5.943, 14.589], [3.92, 6.009, 10.376], [2.898, 7.83, 18.581], [3.798, 5.491, 14.53], [2.301, 2.228, 18.224]]}, "structure_after_r2SCAN": {"cell_angstrom": [10.5, 10.5, 28.0], "elements": "O O Si O Si O O O O O Si Si O O O O O O O Si O O Si O O O O O Si O O O O Si O Si O Si O O Si O O O Si O O O Si O Si Si Si Si Si O O O O O O O O O Si Si Si Si O Si O Si Hf O O O Hf Hf O O O O O O Hf Hf O O O O O O O O O O O O O O O Hf Hf O O Hf Hf O O Hf Hf O O O Hf O O Hf Hf Hf O Hf O O O O O Hf O O Hf Hf O Hf O O O O Hf Hf O O Hf Hf O Ra O Ra O Ra Ra O", "tags": "00010011011110000011101100110101000001010110010010111111110011111000000011221221212122212111122122222211211112222122112211212112221121111212111211111111", "positions_angstrom": [[3.497, 2.172, 6.177], [4.709, 10.22, 8.504], [0.591, 2.062, 8.539], [7.307, 2.468, 9.28], [2.102, 1.363, 6.187], [1.678, 7.81, 5.079], [1.0, 2.108, 10.078], [2.248, 6.155, 12.215], [9.574, 1.588, 8.195], [8.901, 0.843, 10.453], [7.955, 5.535, 9.005], [10.355, 5.117, 10.69], [2.913, 3.579, 11.202], [1.025, 2.388, 5.522], [9.637, 4.157, 6.27], [4.038, 8.484, 5.731], [7.383, 0.137, 8.146], [5.687, 0.768, 6.337], [4.513, 8.717, 10.503], [2.615, 5.182, 10.961], [9.022, 4.609, 9.858], [10.448, 8.305, 8.812], [5.808, 2.212, 9.837], [7.806, 6.924, 9.817], [1.365, 6.654, 7.46], [8.922, 6.267, 7.89], [10.573, 8.093, 13.746], [2.286, 7.855, 9.769], [2.509, 8.99, 5.837], [8.651, 8.914, 10.806], [2.26, 10.498, 5.312], [5.543, 3.107, 11.136], [4.19, 7.248, 8.108], [8.236, 1.189, 9.014], [9.948, 6.637, 5.544], [6.011, 10.142, 7.478], [7.526, 5.428, 5.85], [3.879, 7.438, 9.696], [5.747, 3.474, 6.252], [8.397, 0.75, 15.101], [4.978, 2.168, 6.791], [1.169, 3.732, 14.379], [0.008, 4.275, 12.049], [4.911, 2.234, 8.434], [9.001, 5.64, 6.399], [9.417, 2.566, 13.478], [5.216, 6.1, 6.212], [1.629, 1.094, 7.735], [2.259, 2.058, 11.109], [0.963, 3.523, 7.899], [4.457, 10.326, 10.106], [9.286, 7.741, 9.935], [8.358, 1.334, 13.626], [5.592, 2.617, 12.761], [9.519, 10.159, 11.349], [1.304, 5.128, 9.97], [10.122, 6.736, 10.959], [4.254, 1.737, 13.103], [6.573, 4.87, 8.305], [2.074, 9.091, 7.39], [5.81, 3.946, 13.61], [5.763, 0.69, 10.499], [1.424, 1.914, 12.528], [3.189, 0.778, 10.607], [0.407, 3.099, 13.132], [6.244, 4.941, 6.698], [4.938, 7.596, 6.74], [1.471, 7.997, 8.385], [6.199, 8.6, 7.012], [1.042, 6.544, 5.861], [1.518, 5.007, 5.577], [0.704, 3.779, 6.296], [9.752, 9.586, 14.928], [4.918, 5.186, 19.116], [6.639, 6.143, 21.039], [10.139, 3.62, 20.849], [10.284, 5.379, 18.616], [8.389, 5.028, 21.331], [8.384, 8.907, 22.785], [8.371, -0.252, 19.165], [6.639, 3.619, 20.847], [10.326, 4.52, 16.899], [3.138, 6.143, 21.04], [8.36, 4.966, 19.184], [4.888, 5.029, 21.331], [1.387, -0.22, 21.317], [8.392, 6.468, 22.851], [5.813, 7.728, 17.47], [10.138, 0.9, 21.031], [4.894, 2.389, 17.986], [3.014, 9.788, 17.179], [10.498, 1.832, 16.681], [1.578, 4.898, 19.251], [4.886, 8.908, 22.789], [4.888, 6.468, 22.854], [10.118, 9.558, 16.886], [6.636, 8.871, 20.835], [4.887, 3.654, 22.8], [10.139, 6.146, 21.029], [4.886, 1.212, 22.846], [10.139, 8.874, 20.833], [6.639, 7.618, 22.421], [4.524, 0.577, 17.258], [4.925, 10.13, 19.135], [3.138, 8.869, 20.835], [6.69, 9.204, 18.728], [1.324, 3.253, 16.378], [2.892, 4.484, 16.934], [6.953, 1.678, 12.95], [1.387, 5.028, 21.33], [10.139, 7.616, 22.416], [1.389, 3.654, 22.802], [1.388, 1.212, 22.848], [8.05, 8.424, 15.173], [3.138, 7.617, 22.422], [3.137, 0.895, 21.029], [5.607, 7.132, 14.611], [6.136, 8.664, 15.595], [10.138, 2.362, 22.429], [6.638, 2.361, 22.427], [7.008, 5.007, 16.763], [3.119, 0.388, 14.242], [8.387, 3.654, 22.803], [1.158, -0.103, 14.978], [3.136, 3.619, 20.846], [4.735, 10.169, 15.174], [0.364, 7.182, 18.221], [4.886, -0.221, 21.315], [1.383, 6.467, 22.851], [6.638, 0.896, 21.033], [1.314, 0.367, 17.182], [9.884, 8.826, 18.737], [8.388, 1.212, 22.849], [6.72, 5.934, 18.364], [1.024, 10.024, 19.06], [6.451, -0.15, 17.074], [2.867, 1.624, 15.843], [1.387, 8.907, 22.788], [1.395, 8.146, 12.359], [8.388, -0.218, 21.316], [9.104, 0.031, 12.883], [8.084, 7.628, 18.671], [3.428, 3.588, 18.65], [3.138, 2.361, 22.425], [0.543, 9.685, 11.313], [8.017, 2.303, 17.681], [2.795, 9.203, 13.092], [7.914, 5.699, 14.429], [3.936, 5.934, 10.303], [3.056, 7.502, 18.528], [3.816, 5.287, 14.518], [2.09, 2.167, 18.171]]}, "run_times": ["melt and quench of 2 cells with the learned potential PET-MAD, 64 runs (152 atoms): 1,861 to 4,522 s each on 4 vCPUs (AMD EPYC, Intel Xeon).", "r²SCAN relaxation, 128 runs (152 atoms): 225 to 1,373 s each on 16 vCPUs (AMD EPYC, Intel Xeon).", "HSE06 single point, 4 runs (152 atoms): 377 to 443 s each on 16 vCPUs (AMD EPYC)."]}